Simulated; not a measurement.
{"formula": "BaAu3Al4", "space_group": "P4/mmm", "property": "electric field gradients and quadrupole couplings", "method": {"name": "r²SCAN", "program": "dft", "known_error": "In our tests on 74 crystals, 83 quadrupole couplings of various elements lay typically 10% from the measured ones, and within 25% four times in five, though small ones can be far off."}, "notes": ["Spin–orbit coupling is left out, which can move the gradients at and beside Au. In our tests it moved some heavy elements' by next to nothing, and Bi's in Bi₂Se₃ by over half."], "caution": "Some of these results are doubtful; see the notes after them.", "values": {"sites": null}, "structure": {"cell": {"a": 4.378, "c": 8.808}, "sites": [["Ba", "1a", 0, 0, 0], ["Au", "1b", 0, 0, 0.5], ["Au", "2h", 0.5, 0.5, 0.1758], ["Al", "4i", 0, 0.5, 0.3357]], "relaxed_in": "r²SCAN", "starting_structure": "a guess, made by putting other elements into a known structure and scaling its cell"}, "ground_state": {"method": "r²SCAN", "program": "dft", "energy_above_hull_meV_per_atom": 23, "magnetic_order": "none"}, "notes_on_the_results": {"notes": ["The gradients are for atoms at rest. Vzz is the tensor's principal value of largest size, in 10²¹ V/m², and η its asymmetry. C_Q is the size of eQVzz/h, for ¹⁹⁷Au, which has spin 3/2 and Q = +547 mb (Stone, IAEA, INDC(NDS)-0833, 2021). A site's number counts its element's sites in the structure's order. None is given as a value, since a gradient at Au didn't settle.", "At Au1, Vzz = +17.3 along c and η = 0, so ¹⁹⁷Au has C_Q = 229 MHz and its NQR line at 114 MHz.", "The gradient at Au2 didn't settle, since its Vzz of about −0.44 changes by 0.24 on a coarser mesh of k-points.", "By Löwdin's projections, Au1's d orbitals hold 9.50 electrons, and dxy + dx²−y² − (dxz + dyz)/2 − dz² is −0.03, with z along the axis of Vzz. These counts move charge from anions to cations, so they compare only between sites with like neighbours, and to about 0.03 electron. A positive imbalance makes Vzz more positive, but uneven p orbitals, which aren't counted, often outweigh it.", "Vzz at other sites: Ba +5.97, Al +1.15.", "At another element's site that isn't called unsure, a coarser mesh of k-points may change the gradient by up to a quarter, or by 0.04 × 10²¹ V/m² where it is small."]}, "run_times": {"this_property": ["r²SCAN single point with electric field gradients (8 atoms, 2,366 k-points, 800 eV cutoff): 32 s on 16 vCPUs (AMD EPYC).", "r²SCAN single point with electric field gradients (8 atoms, 1,152 k-points, 800 eV cutoff): 46 s on 4 vCPUs (AMD EPYC).", "r²SCAN single point (8 atoms, 512 k-points): 14 s on 4 vCPUs (AMD EPYC).", "Together these used 13 vCPU-minutes."]}}